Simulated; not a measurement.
{"formula": "SrSO4", "space_group": "I4_1/a", "property": "orbital make-up of the electronic states", "method": {"name": "r²SCAN, with Löwdin's projections of the states", "program": "our DFT code", "known_error": "In our tests on 61 crystals, our DFT code and VASP agreed within 0.05 eV on a centre and 1 point on a share nine times in ten, but another choice of orbitals often changes a share by 10 to 60% of itself, and typically moves a centre by 0.1 eV, or by 0.3 for an early metal's d and 0.7 for a metal's p."}, "notes": ["Our DFT code projects the states on free atoms' orbitals, made orthogonal by Löwdin's method, and our own script averages over energy, so counts and shares are approximate.", "A shell's centre is the mean energy of the middle 80% of its filled states, over all its element's atoms, and its marks are the means around their 10% and 90% points. Its count includes its share of the bonds, so a formally empty shell has one too.", "What a shell has below the lowest energy that is counted, as in the 2s bands of N, O and F, is left out, so its count can be short.", "Energies are from the valence-band top, and states are counted down to −12 eV. A shell may have gaps between its marks, so its centre is a mean and needn't be a level. Weight in a distant band can pull a mark far out, and the centre too.", "The shares of the highest filled and the lowest empty state are means over any states that are degenerate with them. Those within 0.3 eV can differ, since a flatter band nearby can outweigh that state.", "The empty d shell of Sr is projected on for the shares, and not for the counts.", "The d shell of Sr is wide enough to take in part of the neighbours' states, so its weight in the filled states can be too high.", "The remaining notes are on the crystal's structure and ground state.", "The gap in r²SCAN is typically 20 to 30% too narrow, by our tests."], "caution": "Some of these results are doubtful; see the notes after them.", "values": {"filled_shells": {"S 3p": {"electrons_per_atom": 1.2, "centre_eV": -6.11, "lower_mark_eV": -6.5, "upper_mark_eV": -4.2}, "O 2p": {"electrons_per_atom": 5.0, "centre_eV": -2.77, "lower_mark_eV": -6.6, "upper_mark_eV": -0.4}}, "shares_within_0.3_eV_of_the_valence_band_top_percent": {"O 2p": 98, "Sr 4d": 1, "the rest": 1}, "shares_within_0.3_eV_of_the_conduction_band_bottom_percent": {"O 2p": 5, "Sr 4d": 1, "the rest": 94}, "shares_of_the_highest_filled_state_percent": {"O 2p": 99, "Sr 4d": 1, "the rest": 1}, "shares_of_the_lowest_empty_state_percent": {"O 2p": 4, "the rest": 96}}, "structure": {"origin_choice": 2, "cell": {"a": 5.018, "c": 12.175}, "sites": [["Sr", "4a", 0, 0.25, 0.125], ["S", "4b", 0, 0.25, 0.625], ["O", "16f", 0.0851, 0.0211, 0.6933]], "relaxed_in": "r²SCAN", "starting_structure": "a calculated one from the Open Quantum Materials Database"}, "ground_state": {"method": "r²SCAN", "program": "our DFT code", "energy_above_hull_meV_per_atom": 37, "magnetic_order": "none"}, "notes_on_the_results": {"notes": ["The rest of the states lies in shells that aren't named, such as most elements' outer s, or in no orbital, as between the atoms. At the conduction-band bottom it is so large that the named shells are a poor description. Most metals' empty p shells aren't projected on, so their neighbours' counts and shares take in part of that weight.", "The remaining notes are on the crystal's structure and ground state.", "The crystal lies 37 meV per atom above another structure of this formula, one built by analogy with a form of SrSeO₄, in space group P2_1/c.", "Another structure of this formula, a measured one (COD 9004483) in space group Pnma, lies 34 meV per atom below the crystal."]}, "run_times": {"this_property": ["Our DFT code, r²SCAN single point with density of states, 2 runs (12 atoms, 6×6×6 k-mesh, 12×12×12 k-mesh for the density of states): 19 to 24 s each on 16 vCPUs (Intel Xeon).", "Of these, the runs added for the analysis of the shells (methods run: r²SCAN) used 6.4 vCPU-minutes.", "Of these, the runs added for the analysis of the band edges (methods run: r²SCAN) used 5.1 vCPU-minutes.", "A calculation may also rest on runs that weren't added for it."]}}